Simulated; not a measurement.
{"formula": "LiLa2TaO6", "space_group": "P2_1/c", "property": "Seebeck coefficient against doping and temperature", "of": {"carriers": "electrons"}, "method": {"name": "Boltzmann equation at a constant relaxation time, on r²SCAN's bands with spin–orbit coupling", "program": "The DFT code and BoltzTraP2 26.3.1", "known_error": "In our only tests with gaps over 1 eV in r²SCAN, on three oxides and TiCoSb, whose gaps reach 2.2 eV, it fell short of all 14 measured coefficients, typically by a third."}, "notes": ["BoltzTraP2 interpolated the bands from 210 k-points that symmetry leaves distinct, and misses further points near the edges by about 2 meV.", "Each mass is that of one parabolic band with as many electrons and the same conductivity or Seebeck coefficient.", "The values without an axis are for grains of all orientations side by side. In so low a symmetry the axes are the conductivity's principal ones, which are found anew at each doping and temperature.", "While one sign of carrier conducts, the coefficient depends on how the relaxation time changes with energy, and not on its length. The second set of values has scattering in proportion to the density of states, which in doped crystals missed measurements by more, nearly always falling short, and sometimes had the wrong sign.", "Doping only moves the Fermi level in the static crystal's bands, which is crude at 10²¹ per cm³. Phonon drag and polarons are left out, and whether the crystal can be so doped or so heated isn't calculated.", "The remaining notes are on the crystal's structure and ground state.", "In a wide-gap oxide of Ti, V, Nb, Ta, Mo or W, the gap in r²SCAN is typically 0 to 15% below the measured edge of absorption, by our tests."], "caution": "Some of these results are doubtful; see the notes after them.", "structure": {"cell": {"a": 5.625, "b": 5.774, "c": 9.723, "beta": 125.03}, "sites": [["Li", "2a", 0, 0, 0], ["La", "4e", 0.2378, 0.0498, 0.7481], ["Ta", "2d", 0.5, 0, 0.5], ["O", "4e", 0.1684, 0.1905, 0.454], ["O", "4e", 0.26, 0.7163, 0.4478], ["O", "4e", 0.354, 0.0313, 0.2602]], "relaxed_in": "r²SCAN", "starting_structure": "a calculated one from the Open Quantum Materials Database"}, "values": {"net_doping_per_cm3": [1e+18, 1e+19, 1e+20, 1e+21], "seebeck_coefficient_microvolt_per_K": {"300 K": [-659, -461, -270, -111], "600 K": [-750, -552, -354, -164], "900 K": [-787, -588, -390, -193]}, "seebeck_coefficient_with_scattering_by_density_of_states_microvolt_per_K": {"300 K": [-571, -374, -185, -56], "600 K": [-680, -482, -287, -110], "900 K": [-736, -538, -340, -150]}, "seebeck_coefficient_by_axis_microvolt_per_K": {"best conducting": {"300 K": [-665, -467, -276, -116], "600 K": [-752, -554, -357, -164], "900 K": [-785, -587, -388, -190]}, "second": {"300 K": [-653, -456, -265, -105], "600 K": [-747, -548, -351, -163], "900 K": [-788, -590, -392, -196]}, "third": {"300 K": [-641, -443, -253, -98], "600 K": [-744, -546, -350, -167], "900 K": [-793, -595, -397, -204]}}, "conductivity_over_relaxation_time_1e18_per_ohm_m_s": {"300 K": [0.009, 0.09, 0.87, 7.2], "600 K": [0.0064, 0.064, 0.63, 5.5], "900 K": [0.0047, 0.047, 0.47, 4.2]}, "conductivity_over_relaxation_time_by_axis_1e18_per_ohm_m_s": {"best conducting": {"300 K": [0.016, 0.16, 1.6, 14], "600 K": [0.012, 0.12, 1.2, 11], "900 K": [0.009, 0.09, 0.89, 8.0]}, "second": {"300 K": [0.0072, 0.071, 0.69, 5.5], "600 K": [0.0049, 0.049, 0.48, 4.1], "900 K": [0.0036, 0.036, 0.35, 3.2]}, "third": {"300 K": [0.0034, 0.034, 0.32, 2.3], "600 K": [0.0022, 0.022, 0.21, 1.8], "900 K": [0.0016, 0.016, 0.16, 1.4]}}, "fermi_level_above_the_conduction_band_bottom_eV": {"300 K": [-0.13, -0.07, -0.01, 0.08], "600 K": [-0.33, -0.21, -0.09, 0.04], "900 K": [-0.56, -0.38, -0.2, -0.01]}, "conductivity_mass_in_electron_masses": {"300 K": [3.1, 3.1, 3.2, 3.9], "600 K": [4.4, 4.4, 4.5, 5.1], "900 K": [6.0, 6.0, 6.1, 6.7]}, "seebeck_mass_in_electron_masses": {"300 K": [3.6, 3.6, 3.7, 4.1], "600 K": [3.6, 3.6, 3.6, 3.5], "900 K": [3.2, 3.2, 3.2, 3.0]}, "highest_power_factor_over_relaxation_time_1e10_W_per_m_K2_s": {"300 K": 9.6, "600 K": 15, "900 K": 16}, "doping_at_that_power_factor_per_cm3": {"300 K": 6e+20, "600 K": 8e+20, "900 K": 1e+21}, "seebeck_coefficient_at_that_power_factor_microvolt_per_K": {"300 K": -145, "600 K": -183, "900 K": -193}, "gap_of_these_bands_eV": 4.46}, "ground_state": {"method": "r²SCAN", "program": "dft", "energy_above_hull_meV_per_atom": 3, "magnetic_order": "none"}, "notes_on_the_results": {"notes": ["The bands have a gap of 4.46 eV, against a gap of 4.47 eV without spin–orbit coupling. r²SCAN puts empty f bands too low and filled ones too high, so these results would be unreliable if the narrow f bands of La lay near a band edge, which this calculation doesn't tell.", "Within 0.3 eV of their bottom, the conduction bands have minima at Γ (one valley), at the zone-boundary point k = (0.5, 0, 0) (one valley, 0.06 eV higher), at the zone-boundary point k = (0.5, 0, 0) (one valley, 0.10 eV higher) and at the zone-boundary point k = (0.5, 0.5, −0.5) (one valley, 0.23 eV higher). Here k is in the reciprocal axes of the conventional cell. Valleys with a barrier of under 15 meV between them count as one.", "The highest power factor is sought among the dopings of 10¹⁷ to 10²¹ per cm³ that give the coefficient the carriers' own sign, and leave the Fermi level within 0.5 eV of the gap. At 900 K it is still rising at one of those limits."]}, "run_times": {"this_property": ["r²SCAN+SOC single point with band energies, 2 runs (20 atoms, 36 k-points): 60 s (bands at 48 k-points) and 1.9 min (bands at 202 k-points) on 16 vCPUs (Intel Xeon).", "BoltzTraP2, band interpolation and Boltzmann transport (20 atoms, 26 bands, 210 irreducible k-points): 8 s on 4 vCPUs (Intel Xeon).", "BoltzTraP2, band interpolation and search for valleys (20 atoms, 26 bands, 210 irreducible k-points): 3 s on 4 vCPUs (AMD EPYC).", "Together these used 48 vCPU-minutes."]}}